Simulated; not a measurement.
{"formula": "TlCuSe2", "space_group": "I-42d", "property": "relaxed structure and ground state", "method": {"name": "PBE0", "program": "dft", "in_general": "The crystal is relaxed with density functional theory in a plane-wave PAW code, using PBE0, a hybrid functional with a quarter of exact exchange, with spin. DFT starts from a learned potential's guess (PET-MAD or PET-OMat) where that lies near the starting structure, and from the starting structure too where the guess goes far. A few collinear magnetic orders are tried wherever a moment survives, and the relaxation keeps the starting symmetry unless such an order lowers it. All this is at 0 K, for perfectly ordered crystals, without zero-point energy, spin–orbit coupling, a Hubbard U or long-range dispersion forces. Here r²SCAN relaxes each crystal first and searches its magnetic orders. PBE0 then relaxes it again on a coarser k-mesh, and its energy is corrected to the usual mesh by the change that r²SCAN shows between the two. In HSE06, where we tested it, that leaves an error of about 2 meV per atom in an insulator, and up to 20 in a metal. Where both functionals give a crystal no moments and a gap of over 0.15 eV, and r²SCAN shows that the coarser mesh displaces its structure, that is corrected in the same way."}, "caution": "Some of these results are doubtful; see the notes after them.", "structure": {"cell": {"a": 5.88, "c": 11.885}, "sites": [["Tl", "4a", 0, 0, 0], ["Cu", "4b", 0, 0, 0.5], ["Se", "8d", 0.2845, 0.25, 0.125]], "relaxed_in": "PBE0", "starting_structure": "a measured one from the Crystallography Open Database", "before_relaxation": {"space_group": "I-42d", "cell": {"a": 5.844, "c": 11.623}, "sites": [["Tl", "4a", 0, 0, 0], ["Cu", "4b", 0, 0, 0.5], ["Se", "8d", 0.27, 0.25, 0.125]]}}, "values": {"volume_Å3_per_atom": 25.68, "density_g_per_cm3": 6.89, "formation_energy_eV_per_atom": -0.336, "magnetic_order": "none"}, "measured": ["Measured at an unlisted temperature: a = 5.844 Å and c = 11.623 Å (Hahn et al., Zeitschrift für anorganische und allgemeine Chemie 271, 153, 1953; COD 1542209). The relaxed volume is 3.5% larger. In the measured cell, the relaxed fractional coordinates put every atom within 0.09 Å of its measured place."], "notes_on_the_results": {"notes": ["Relaxed TlCuSe₂: space group I-42d, 8 atoms in the primitive cell, 25.68 Å³ per atom, 6.89 g/cm³", "Neighbours: Tl has 4 Se at 2.68 Å [TlSe₄ tetrahedron]. Cu has 4 Se at 2.44 Å [CuSe₄ tetrahedron, angles 105 to 112°]. Se has 2 Cu at 2.44 Å and 2 Tl at 2.68 Å.", "DFT ends in this structure both from the starting structure and from a learned potential's guess.", "Formation energy: −0.336 eV per atom, from hcp Tl (space group P6_3/mmc), fcc Cu (space group Fm-3m) and trigonal Se (space group P3_121).", "Magnetism: no moments. No lower state with moments came from a search in r²SCAN, or from a start with high spins in PBE0.", "r²SCAN had relaxed the crystal to 25.69 Å³ per atom.", "Band gap (PBE0): not settled. The run ends with no gap, but an unscreened hybrid keeps a slight overlap of bands that its start had, so a gap of a few tenths of an eV isn't ruled out."]}, "run_times": {"this_calculation": ["r²SCAN single point, 8 runs (8 atoms): from 8 s (75 k-points) to 25 s (432 k-points) on 4 vCPUs, summing to 1.8 min.", "r²SCAN relaxation, 2 runs (8 atoms, 4 steps): 10 s (75 k-points) and 16 s (200 k-points) on 4 vCPUs (Intel Xeon).", "PBE0 single point, 6 runs (8 atoms, 75 k-points): from 28 s to 4.7 min on 16 vCPUs, summing to 14 min.", "PBEsol+U single point (8 atoms, 16 k-points, spin-polarised): 5 s on 4 vCPUs (AMD EPYC).", "PBE0 relaxation (8 atoms, 75 k-points, 5 steps): 5.1 min on 16 vCPUs (AMD EPYC).", "r²SCAN single point with band energies, 2 runs (8 atoms, 245 k-points): 11 s (bands at 3 k-points) and 24 s (bands at 105 k-points) on 4 vCPUs (AMD EPYC).", "r²SCAN single point with band energies (8 atoms, 245 k-points, bands at 336 k-points): 15 s on 16 vCPUs (AMD EPYC).", "Together these used 5.4 vCPU-hours."]}}